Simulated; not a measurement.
{"material": "amorphous Zr₅₅Y₄₅ oxide", "family": "amorphous high-κ oxides", "design": {"base": "Y", "second": "Zr", "second_percent": 55, "third": null, "third_percent": 0, "fourth": null, "fourth_percent": 0, "nitrogen": 0}, "nominal_atomic_percent": {"O": 63.96, "Y": 16.22, "Zr": 19.82}, "method": "One cell of this glass, which learned potentials quenched from the melt and DFT then relaxed. One cell's values scatter about the glass's. Springs kept the hot anions from pairing. So fast a quench leaves more disorder than a real glass has, and the composition may really crystallise or unmix. VASP then calculated the cells in r²SCAN+rVV10 at one k-point, without spin. A cell counts as relaxed if no force is over 0.15 eV/Å. A learned potential proposes how the ions follow a strain or a field, and directions in which it slides are pinned. That can leave one cell's modulus a fifth too high. The moduli are Voigt's averages, an upper bound. Neighbours are counted within 1.32 times the cation's usual distance to its three nearest anions, and their means are over the cations. The mean bond length averages each kind of bond's median. The formation energy is from the elements' crystals and molecules, whose runs had their own cutoff and k-meshes, with no correction. The electrons' responses are plain r²SCAN's. The spectrum is of independent electrons on a finer mesh, with the empty bands raised by HSE06's shift. Tauc's line is fitted where α is 30,000 to 200,000 per cm, and no gap is given where it ends well below the cells' lowest transitions. The index is at 633 nm, from ε∞ in a finite field, with that spectrum's dispersion.", "check_against_measurements": {"summary": "Against measurements on dense films and bulk glasses of oxides and oxynitrides, this method's mean error, and its root-mean-square error in a change, were: density 1% low and 5% (45 cases); Young's modulus 18% low and 21% (29 cases); index 1% high and 3% (34 cases); dielectric constant κ 3% low and 37% (76 cases); Tauc gap 13% low and 23% (31 cases, and 1 with no value). Over amorphous materials of all sorts, they were 1% high and 2% for 50 bond lengths, and 1% high and 13% for 53 coordination numbers. No formation energy or thermal conductivity was compared.", "properties": {"density": {"bar": "met", "least_change_taken_as_resolved": "12%"}, "Young's modulus": {"bar": "missed, with an error in a change of 21% (23% among films), against a bar of 11% and 64% for predicting no change", "least_change_taken_as_resolved": "26%"}, "refractive index": {"bar": "missed, with an error in a change of 4.1% among films, against a bar of 3.5% and 19% for predicting no change", "least_change_taken_as_resolved": "7%"}, "dielectric constant κ": {"bar": "missed, with an error in a change of 37% (45% among films), against a bar of 15% and 90% for predicting no change", "least_change_taken_as_resolved": "57%"}, "Tauc gap": {"bar": "missed, with an error in a change of 23%, against a bar of 9% and 39% for predicting no change", "least_change_taken_as_resolved": "26%"}, "mean bond length": {"bar": "missed, with an error in a change of 2.7% among films, against a bar of 2% and 22% for predicting no change", "least_change_taken_as_resolved": "4%"}, "mean coordination number": {"bar": "missed, with an error in a change of 13% (15% among films), against a bar of 10% and 69% for predicting no change", "least_change_taken_as_resolved": "17%"}}}, "known_limit": "In the comparison with measurements, five of nine films with much La or Zr had a calculated κ of 1.6 to 1.8 times the measured one, though two of LaLuO₃ had a third too little. So a rise in κ that comes from adding either may not be real.", "atoms_in_the_cell": {"O": 64, "Y": 16, "Zr": 20}, "density_g_per_cm3": 5.202, "youngs_modulus_gpa": 125.347, "mean_coordination": 6.306, "mean_bond_length_angstrom": 2.21, "formation_energy_ev_per_atom": -3.737, "static_dielectric_constant": 18.206, "refractive_index": 2.069, "tauc_gap_ev": 5.146, "bulk_modulus_gpa": 113.69, "shear_modulus_gpa": 47.616, "electronic_dielectric_constant": 4.144, "hse06_gap_between_levels_at_gamma_ev": 5.285, "failures": [], "structure_from_the_learned_potential": {"cubic_cell_side_angstrom": 11.119, "positions_angstrom": {"O": [[8.824, 3.216, 7.084], [7.373, 1.217, 3.868], [10.76, 10.816, 3.958], [8.164, 3.955, 2.414], [9.243, 5.751, 5.429], [10.002, 6.985, 1.844], [7.99, 5.791, 8.351], [8.801, 8.529, 7.073], [7.367, 0.91, 6.553], [5.482, 9.741, 10.226], [5.927, 0.408, 1.47], [1.829, 1.928, 3.771], [2.137, 9.906, 9.91], [5.631, 9.584, 4.143], [10.616, 9.583, 10.598], [5.712, 3.203, 1.635], [4.289, 5.633, 3.484], [6.486, 4.307, 4.952], [4.621, 1.448, 6.909], [10.607, 7.975, 4.865], [3.613, 4.76, 7.622], [0.57, 9.34, 7.849], [2.207, 5.959, 1.702], [3.139, 7.348, 10.559], [2.728, 9.578, 4.377], [2.933, 0.335, 1.129], [3.834, 7.428, 5.502], [4.649, 8.578, 1.954], [5.143, 5.867, 0.633], [8.231, 3.314, 9.796], [4.369, 0.906, 4.411], [8.506, 1.28, 0.794], [6.927, 8.028, 0.755], [5.858, 9.195, 7.229], [3.633, 3.509, 5.088], [5.988, 1.468, 9.464], [1.302, 9.078, 1.929], [9.87, 1.928, 4.769], [4.517, 3.811, 10.111], [0.594, 4.089, 6.099], [3.256, 10.172, 7.192], [8.354, 5.781, 0.129], [2.891, 3.461, 1.137], [2.301, 2.506, 7.597], [5.826, 6.945, 9.395], [8.19, 8.919, 9.584], [9.907, 11.028, 6.733], [6.203, 3.614, 7.616], [10.453, 3.968, 0.252], [1.635, 5.355, 9.772], [0.946, 6.438, 7.362], [1.306, 0.651, 6.303], [8.638, 0.487, 9.275], [8.363, 9.453, 4.204], [10.369, 7.075, 9.885], [0.1, 0.704, 9.008], [3.435, 1.16, 9.42], [11.073, 3.433, 8.71], [0.013, 3.793, 2.913], [6.816, 6.761, 6.257], [8.64, 9.503, 1.544], [1.613, 6.073, 4.266], [7.304, 7.095, 3.485], [0.127, 0.966, 1.213]], "Y": [[5.987, 2.126, 5.306], [5.022, 10.833, 8.46], [2.349, 4.188, 3.143], [1.274, 7.733, 9.36], [9.787, 5.015, 9.53], [0.802, 9.776, 5.666], [4.085, 10.662, 2.757], [6.181, 5.229, 2.557], [10.136, 1.938, 10.577], [10.383, 8.979, 2.809], [4.596, 5.432, 5.676], [6.524, 4.969, 10.092], [7.387, 10.659, 11.004], [10.81, 2.159, 6.883], [2.926, 7.457, 3.128], [4.269, 1.938, 0.35]], "Zr": [[7.754, 4.794, 6.524], [8.771, 0.242, 5.113], [4.969, 7.954, 11.058], [9.807, 4.903, 1.801], [0.013, 1.705, 3.166], [1.595, 4.501, 7.947], [9.867, 9.974, 8.616], [0.205, 5.997, 5.559], [7.252, 2.039, 2.066], [4.281, 2.91, 8.313], [7.079, 7.819, 8.114], [7.589, 2.035, 8.369], [6.864, 8.821, 2.676], [2.918, 1.716, 5.535], [1.261, 10.456, 0.527], [1.927, 0.171, 8.408], [4.39, 9.231, 5.696], [9.018, 7.775, 0.136], [3.096, 5.243, 0.109], [8.474, 7.688, 5.273]]}}, "structure_relaxed_by_dft": {"cubic_cell_side_angstrom": 11.088, "positions_angstrom": {"O": [[8.807, 3.468, 7.387], [7.286, 1.271, 3.782], [10.699, 10.797, 3.748], [8.205, 3.987, 2.555], [9.171, 5.792, 5.566], [9.915, 6.901, 1.818], [7.932, 5.936, 8.515], [8.691, 8.542, 7.132], [7.771, 1.284, 6.408], [5.581, 9.546, 10.356], [5.893, 0.592, 1.525], [1.949, 1.806, 3.662], [2.427, 10.044, 9.636], [5.732, 9.601, 4.142], [10.873, 9.503, 10.351], [5.988, 3.408, 1.174], [4.356, 5.611, 3.41], [6.423, 4.307, 5.198], [5.294, 1.492, 7.324], [10.604, 7.92, 4.755], [3.512, 4.786, 7.456], [0.602, 9.298, 7.717], [2.054, 5.913, 1.811], [2.954, 7.425, 10.668], [2.691, 9.631, 4.323], [3.071, 0.275, 1.032], [3.941, 7.609, 5.425], [4.639, 8.597, 2.017], [4.87, 5.793, 0.617], [8.155, 3.132, 9.865], [4.451, 0.627, 4.713], [8.659, 1.188, 0.935], [6.782, 7.445, 1.034], [5.661, 9.305, 7.379], [3.801, 3.297, 5.085], [6.046, 1.207, 9.816], [1.332, 9.026, 1.86], [9.896, 1.948, 4.548], [4.326, 3.852, 10.034], [0.504, 4.02, 6.042], [3.247, 10.693, 6.945], [8.302, 5.529, 0.198], [2.96, 3.448, 1.24], [2.386, 2.432, 7.401], [5.695, 6.888, 9.428], [8.18, 8.858, 9.658], [9.837, 10.806, 6.485], [6.202, 3.838, 7.999], [10.459, 3.849, 0.22], [1.608, 5.34, 9.681], [0.746, 6.348, 7.371], [1.083, 0.75, 6.176], [8.57, 0.435, 9.157], [8.403, 9.392, 4.083], [10.286, 6.9, 9.953], [11.038, 0.689, 8.766], [3.343, 1.39, 9.397], [0.041, 3.292, 8.678], [0.122, 3.745, 2.879], [6.74, 6.858, 6.357], [8.475, 9.305, 1.389], [1.847, 5.994, 4.501], [7.248, 7.049, 3.658], [0.298, 0.876, 1.034]], "Y": [[5.99, 2.14, 5.291], [4.701, 10.75, 8.806], [2.418, 4.163, 3.217], [1.148, 7.689, 9.327], [9.681, 4.845, 9.43], [0.724, 9.779, 5.559], [4.152, 10.691, 2.743], [6.253, 5.395, 2.355], [10.101, 1.857, 10.461], [10.337, 8.918, 2.648], [4.535, 5.534, 5.589], [6.416, 4.823, 10.127], [7.371, 10.728, 10.928], [10.468, 2.165, 6.757], [2.902, 7.486, 3.182], [4.335, 1.993, 0.317]], "Zr": [[7.64, 4.917, 6.71], [8.785, 0.274, 4.861], [4.859, 7.809, 0.023], [9.839, 4.83, 1.775], [0.116, 1.656, 2.979], [1.523, 4.437, 7.864], [9.825, 9.911, 8.468], [0.179, 5.954, 5.521], [7.327, 2.145, 1.976], [4.242, 3.009, 8.243], [6.928, 7.885, 8.203], [7.346, 1.972, 8.362], [6.837, 8.706, 2.684], [2.846, 1.553, 5.477], [1.434, 10.35, 0.391], [1.83, 0.388, 8.252], [4.437, 9.47, 5.665], [8.812, 7.522, 0.116], [2.915, 5.214, 0.168], [8.441, 7.699, 5.308]]}}, "run_times": ["melt and quench on the learned potential PET-MAD-S 1.6 (with VASP's single points, to correct its pressure), 6 runs (97 to 100 atoms): 5,985 to 15,755 s each on 4 vCPUs (AMD EPYC).", "r²SCAN+rVV10 relaxation in VASP, 5 runs (97 to 100 atoms): 374 to 1,231 s each on 16 vCPUs (AMD EPYC, Intel Xeon).", "r²SCAN response to a field in VASP, 3 runs (100 atoms): 1,253 to 2,678 s each on 16 vCPUs (AMD EPYC, Intel Xeon).", "r²SCAN+rVV10 force constants in VASP, 3 runs (100 atoms): 407 to 789 s each on 16 vCPUs (AMD EPYC, Intel Xeon).", "r²SCAN+rVV10 elastic constants in VASP, 5 runs (97 to 100 atoms): 735 to 1,138 s each on 16 vCPUs (AMD EPYC, Intel Xeon).", "HSE06 levels in VASP, 3 runs (100 atoms): 254 to 319 s each on 16 vCPUs (AMD EPYC, Intel Xeon).", "r²SCAN optical spectrum in VASP, 3 runs (100 atoms): 941 to 1,376 s each on 16 vCPUs (AMD EPYC)."]}